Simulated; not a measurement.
{"formula": "Ba2AuGa4Ge3", "space_group": "P-4m2", "property": "Mössbauer parameters", "of": {"nucleus": "197Au"}, "method": {"name": "r²SCAN", "program": "dft", "known_error": "Those of linear gold(I) were 11 to 38% too small, and those of square-planar gold(III) up to 1.9 mm/s off, most of all where the measured one is near zero."}, "notes": ["Spin–orbit coupling is left out, which can move the gradients at and beside Au. In our tests it moved some heavy elements' by next to nothing, and Bi's in Bi₂Se₃ by over half.", "The line was fitted to shifts from −1.47 to +2.45 mm/s, so one outside that range may be further off."], "structure": {"cell": {"a": 4.7, "c": 10.367}, "sites": [["Ba", "2g", 0, 0.5, 0.2485], ["Au", "1a", 0, 0, 0], ["Ga", "1c", 0.5, 0.5, 0.5], ["Ga", "1d", 0, 0, 0.5], ["Ga", "2g", 0, 0.5, 0.8792], ["Ge", "1b", 0.5, 0.5, 0], ["Ge", "2g", 0, 0.5, 0.6246]], "relaxed_in": "r²SCAN", "starting_structure": "a calculated one from the Alexandria database"}, "values": {"sites": {"Au": {"isomer_shift_mm_per_s": null, "quadrupole_splitting_mm_per_s": -1.54, "Vzz_1e21_V_per_m2": -14.5, "asymmetry": 0, "Vzz_axis": "along c"}}}, "ground_state": {"method": "r²SCAN", "program": "dft", "energy_above_hull_meV_per_atom": 69, "magnetic_order": "none"}, "notes_on_the_results": {"notes": ["The parameters are for atoms at rest. Velocities are for the γ ray of 77.3 keV. The splitting has the sign of eQVzz, for the ground level's tabulated quadrupole moment Q of +547 mb (Stone, IAEA, INDC(NDS)-0833, 2021).", "At Au the isomer shift comes out as +4.03 mm/s.", "By Löwdin's projections in the DFT code, Au's d orbitals hold 9.60 electrons, and dxy + dx²−y² − (dxz + dyz)/2 − dz² is 0.00, with z along the axis of Vzz. These counts move charge from anions to cations, so they compare only between sites with like neighbours, and to about 0.03 electron. A positive imbalance makes Vzz more positive, but uneven p orbitals, which aren't counted, often outweigh it.", "The isomer shift is against a source in Pt, from the density at the nucleus by a straight line that is fitted to the measured shifts of 12 sites. It misses those by nearly a fifth of their range, so the shift isn't given as a value."]}, "run_times": {"this_property": ["r²SCAN single point with electric field gradients (10 atoms, 1,690 k-points): 4.1 min on 4 vCPUs (Intel Xeon).", "r²SCAN single point with electric field gradients on a coarser k-mesh as a check (10 atoms, 784 k-points): 46 s on 4 vCPUs (Intel Xeon).", "r²SCAN single point (10 atoms, 384 k-points): 45 s on 4 vCPUs (AMD EPYC).", "Together these used 23 vCPU-minutes."]}}